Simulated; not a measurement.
{"formula": "PrAs2", "space_group": "P2_1/c", "property": "elastic stiffness", "method": {"name": "r²SCAN, from the stresses under strains of about 1% with the atoms relaxed, at 0 K", "program": "our DFT code", "known_error": "In our tests of r²SCAN on semiconductors and insulators without moments, the bulk modulus was typically 6% from the measured one (167 crystals), and the shear modulus 4%, mostly too high (57)."}, "notes": ["The constants are the independent ones, in Voigt's notation, with x along a and y in the plane of a and b.", "The first three moduli are a polycrystal's, as Hill's means of Reuss's and Voigt's bounds, and they give the sound speeds and the Debye temperature. The hydrostatic bulk modulus is a single crystal's, in the limit of zero pressure. The minimum conductivity is Cahill's estimate of what vibrations alone would carry in the same solid fully disordered, at high temperature, and isn't the crystal's.", "An elastically stable crystal can still have unstable vibrations.", "With 4f held in the core, any softening from those electrons' order or their response to a strain is left out. In our tests on 19 such crystals of trivalent lanthanides, eight of them elements, the bulk modulus was typically 4% from the measured one.", "The remaining notes are on the crystal's structure and ground state.", "Pr is calculated as trivalent, with its 4f electrons held in the core, so their moment and levels are left out. Its PAW file is pslibrary's, regenerated with an added f projector that was set by agreement with VASP."], "caution": "The crystal's structure or ground state is in some doubt; see the notes after the results.", "structure": {"cell": {"a": 4.181, "b": 6.936, "c": 10.625, "beta": 106.41}, "sites": [["Pr", "4e", 0.0872, 0.1889, 0.3584], ["As", "4e", 0.2808, 0.6229, 0.4516], ["As", "4e", 0.4638, 0.146, 0.6682]], "relaxed_in": "r²SCAN", "starting_structure": "a calculated one from the Materials Project"}, "values": {"bulk_modulus_GPa": 69.8, "shear_modulus_GPa": 44.5, "young_modulus_GPa": 110, "poisson_ratio": 0.24, "elastically_stable": true, "elastic_constants_GPa": {"C11": 120, "C12": 42.7, "C13": 44.7, "C22": 118, "C23": 43.0, "C33": 130, "C44": 45.4, "C55": 50.9, "C66": 49.9, "C15": -3.4, "C25": -6.8, "C35": 8.2, "C46": -2.4}, "density_g_per_cm3": 6.53, "hydrostatic_bulk_modulus_GPa": 69.8, "bulk_modulus_bounds_GPa": [69.8, 69.9], "shear_modulus_bounds_GPa": [44.0, 45.1], "universal_anisotropy_index": 0.13, "bulk_over_shear_modulus": 1.57, "young_moduli_along_x_y_z_GPa": [96.8, 95.4, 104], "linear_compressibilities_along_x_y_z_per_TPa": [4.93, 5.14, 4.27], "longitudinal_sound_speed_km_per_s": 4.45, "transverse_sound_speed_km_per_s": 2.61, "mean_sound_speed_km_per_s": 2.89, "debye_temperature_K": 296, "minimum_lattice_thermal_conductivity_W_per_m_K": 0.64}, "ground_state": {"method": "r²SCAN", "program": "our DFT code", "energy_above_hull_meV_per_atom": 15, "magnetic_order_without_4f_moments": "none"}, "notes_on_the_results": {"notes": ["The remaining notes are on the crystal's structure and ground state.", "Learned potentials relaxed some other structures of this formula and put them higher, and DFT didn't calculate them, so one may still be lower.", "In r²SCAN, a gap as narrow as this crystal's is often half the real one, or less."]}, "run_times": {"this_property": ["Our DFT code, r²SCAN relaxation in a fixed cell for the elastic constants, 8 runs (12 atoms, 1,120 k-points): from 3.0 min (3 steps) to 6.9 min (5 steps) on 16 vCPUs (AMD EPYC), summing to 37 min."]}}